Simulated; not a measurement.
{"guest": "H", "face": "Al₃Sc(111)", "about": "H in place of Sc, from the face inwards. That bears on whether it gathers at the face of a growing film of Al3Sc, or is buried in it. The face was cut from the crystal with a = 4.09 Å, with Al and Sc outermost.", "method": "Plane-wave PAW DFT in VASP 6.6.1, with its usual datasets at 450 eV. rev-vdW-DF2 made the structures, from the proposals of the learned potential PET-MAD. RPBE, BEEF-vdW and r²SCAN+rVV10 are single points on those, with all lengths scaled to each one's own lattice. The face is an ideal one, in a small cell with no other defect, and energies are electronic unless they say otherwise. The slab is Al54Sc18, 12.0 Å thick with its lowest 24 atoms held, in a cell of 0.87 nm² by 25.3 Å. Its k-mesh is 2×2 shifted for structures and 4×4 shifted for energies, which are extrapolated from a Gaussian smearing of 0.2 eV, and have a dipole correction. The slab's runs have no spin, and each state was tested for a magnet from one start in rev-vdW-DF2. Against rev-vdW-DF2's, lengths are +1.1% in RPBE, +0.1% in BEEF-vdW, -0.3% in r²SCAN+rVV10. The guest is counted from ½ H2, in the gas, and the atom that it replaces from solid Sc, which needn't be in equilibrium with this compound.", "search": "One Sc atom was replaced in each of 3 of its planes. At each site, PET-MAD relaxed 32 starts up to 1.5 Å off the site, and DFT the lowest one or two that stayed within 2.4 Å of it and left the other atoms on theirs. Any structure in which whole planes of the film had slid was set aside, even if lower, since these values are for the unfaulted film. The guest may be lower between the atoms, on top of the face, or where a neighbour has filled the site, none of which is sought here, and nor is any barrier.", "known_errors": ["Our check against measurements, mostly quoted ones, had only lone atoms in pure metals, with no halogen and only two on a lattice site. It added the interstitials' zero-point energies. For the deepest H's energy against the enthalpy of solution in the bulk, in 14 cases (H), rev-vdW-DF2 was off by a mean 0.11 eV (24% of their mean size), and by 21% in the changes between them, which met our mark. The first figure is 42% in RPBE, 52% in BEEF-vdW and 23% in r²SCAN+rVV10. For the face's state against the deepest, beside the enthalpy of segregation, in 15 cases (C, S, Si and H), rev-vdW-DF2 was off by a mean 0.29 eV (23% of their mean size), and by 56% in the changes between them, which missed our mark. The first figure is 25% in RPBE, 25% in BEEF-vdW and 30% in r²SCAN+rVV10. Those on a lattice site were off by 0.70 eV (50%) and 0.75 eV (79%), against measurements that we had marked beforehand as weak.", "In random samples, the differences between a case's states and tops moved by a mean 0.01 eV (1% of their mean size) and at most 0.10 eV, in 174 cases, with two more k-points each way in rev-vdW-DF2. Lone atoms' formation energies then moved by a mean 0.01 eV (1% of their mean size) and at most 0.14 eV, in 171 cases. The Bader charges' grid wasn't tested.", "Our DFT code, a second code with its own datasets, differed on the energies between states and tops by a mean 0.02 eV (1% of their mean size) and at most 0.14 eV, in 122 cases, and in r²SCAN+rVV10 by a mean 0.02 eV (1% of their mean size) and at most 0.15 eV, in 122 cases. It didn't repeat the formation energies.", "On lattice sites, a larger slab moved those differences in rev-vdW-DF2 by a mean 0.11 eV (13% of their mean size) and at most 0.53 eV, in 18 cases, and the formation energies by a mean 0.09 eV (5% of their mean size) and at most 0.59 eV, in 20 cases.", "Between the atoms, a larger slab moved those differences in rev-vdW-DF2 by a mean 0.08 eV (4% of their mean size) and at most 0.37 eV, in 9 cases, and the formation energies by a mean 0.05 eV (4% of their mean size) and at most 0.20 eV, in 9 cases.", "With three times the starts, on the same potential, 1 of 119 states and 1 of 15 tops were new or over 0.05 eV lower."], "sites": [{"site_under_the_outermost_atoms_Å": 0.2, "the_guest_lies": "at the side of the vacancy, whose own cost these energies include", "formation_energy_eV": {"rev-vdW-DF2": 2.15, "RPBE": 2.26, "BEEF-vdW": 2.28, "r²SCAN+rVV10": 2.34, "range": "0.19 eV, 8% of their mean size", "signs": "agree"}, "energy_over_that_at_4.9_Å_eV": {"rev-vdW-DF2": -0.7, "RPBE": -0.62, "BEEF-vdW": -0.81, "r²SCAN+rVV10": -0.77, "range": "0.19 eV, 26% of their mean size", "signs": "agree"}, "in_rev-vdW-DF2": {"move_off_the_site_Å": 2.17, "height_over_the_clean_face's_outermost_atoms_Å": 0.82, "nearest_neighbours_Å": {"Al": [1.8, 1.8]}, "bader_charge_e": -0.82, "largest_move_of_a_film_atom_Å": 0.16, "it_and_its_neighbours_Å": "H 0.00 0.00 0.82; Al 1.55 0.22 -0.06; Al -0.95 -1.23 -0.10"}}, {"site_under_the_outermost_atoms_Å": 2.6, "the_guest_lies": "at the side of the vacancy, whose own cost these energies include", "formation_energy_eV": {"rev-vdW-DF2": 2.43, "RPBE": 2.5, "BEEF-vdW": 2.67, "r²SCAN+rVV10": 2.67, "range": "0.24 eV, 9% of their mean size", "signs": "agree"}, "energy_over_that_at_4.9_Å_eV": {"rev-vdW-DF2": -0.42, "RPBE": -0.38, "BEEF-vdW": -0.42, "r²SCAN+rVV10": -0.44, "range": "0.06 eV, 14% of their mean size", "signs": "agree"}, "in_rev-vdW-DF2": {"move_off_the_site_Å": 2.03, "height_over_the_clean_face's_outermost_atoms_Å": -1.65, "nearest_neighbours_Å": {"Al": [1.88, 1.9], "Sc": [2.0]}, "bader_charge_e": -0.93, "largest_move_of_a_film_atom_Å": 0.1, "it_and_its_neighbours_Å": "H 0.00 0.00 -1.65; Al -1.63 -0.19 -2.57; Al 0.99 1.33 -2.58; Sc -0.74 1.31 -0.34"}}, {"site_under_the_outermost_atoms_Å": 4.9, "the_guest_lies": "at the side of the vacancy, whose own cost these energies include", "formation_energy_eV": {"rev-vdW-DF2": 2.86, "RPBE": 2.88, "BEEF-vdW": 3.09, "r²SCAN+rVV10": 3.11, "range": "0.25 eV, 8% of their mean size", "signs": "agree"}, "in_rev-vdW-DF2": {"move_off_the_site_Å": 2.06, "height_over_the_clean_face's_outermost_atoms_Å": -3.43, "nearest_neighbours_Å": {"Al": [1.86, 1.86], "Sc": [2.02]}, "bader_charge_e": -0.99, "largest_move_of_a_film_atom_Å": 0.09, "it_and_its_neighbours_Å": "H 0.00 0.00 -3.43; Al 1.61 0.16 -2.52; Al -0.95 -1.32 -2.53; Sc -0.93 1.61 -2.64"}}], "doubts": ["Some of these results are doubtful; see the notes after them."], "notes_on_the_results": {"doubts": ["The state at 2.6 Å isn't the lowest that was found. A structure with the guest over 2.4 Å from the site lies 0.44 eV lower, in rev-vdW-DF2 on the structures' mesh, and such structures weren't sought for themselves."]}, "run_times": ["rev-vdW-DF2 single points on a crystal at several volumes in VASP, 2 runs (2 to 4 atoms): 396 to 442 s each on 16 vCPUs (AMD EPYC).", "RPBE single points on a crystal at several volumes in VASP, 2 runs (2 to 4 atoms): 30 to 56 s each on 16 vCPUs (AMD EPYC).", "BEEF-vdW single points on a crystal at several volumes in VASP, 2 runs (2 to 4 atoms): 408 to 589 s each on 16 vCPUs (AMD EPYC).", "r²SCAN+rVV10 single points on a crystal at several volumes in VASP, 2 runs (2 to 4 atoms): 170 to 231 s each on 16 vCPUs (AMD EPYC).", "a search with the learned potential PET-MAD, 4 runs (72 atoms): 62 to 69 s each on 16 vCPUs (AMD EPYC).", "rev-vdW-DF2 relaxation of a slab in VASP, with the learned potential PET-MAD choosing the steps, 9 runs (72 atoms): 391 to 767 s each on 16 vCPUs (AMD EPYC).", "rev-vdW-DF2 single point on a slab in VASP, with Bader's charges by critic2, 5 runs (72 atoms): 457 to 705 s each on 16 vCPUs (AMD EPYC, Intel Xeon).", "RPBE, BEEF-vdW and r²SCAN+rVV10 single points on a slab in VASP, 4 runs (72 atoms): 2,477 to 3,636 s each on 16 vCPUs (AMD EPYC, Intel Xeon).", "rev-vdW-DF2 test for spin in VASP, 4 runs (72 atoms): 769 to 1,320 s each on 16 vCPUs (AMD EPYC).", "rev-vdW-DF2 relaxation of a molecule, and its single points in four functionals, in VASP (2 atoms): 132 s on 16 vCPUs (AMD EPYC)."]}